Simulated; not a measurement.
{"material": "amorphous SiO₂/largely crystalline HfO₂ with an oxide layer of Sc, at 10.9×10¹⁴ cations/cm²", "family": "thinner and thicker dipole layers between amorphous silica and largely crystalline hafnia", "design": {"dopant": "Sc", "codopant": null, "share": 50, "cations": 12}, "added_cations_1e14_per_cm2": {"Sc": 10.88}, "method": "Learned potentials made this structure. NEP89 quenched the two films, and PET-MAD relaxed them, and then, with every mass set to 25 u, melted the middle of the stack at 5000 K, held it at 3200 K for 4.5 ps, cooled it to 1400 K in 9 ps and then to 100 K, and relaxed it. r²SCAN at 500 eV (PAW, Γ point, dipole correction) then relaxed it for up to 12 steps, towards 0.12 eV/Å. Atoms tagged 0 stayed where the potentials put them, and those tagged 2 moved as one body. The undoped stacks' and crystalline oxides' values were calculated beforehand in the DFT code, with the same PAW files. A threshold shift is the vacuum step of a blank, which is the same stack with a layer of HfO₂, less this stack's. The blank's layer has as many cations as this one. What HSE06 adds to the blank is taken from a blank with eight. No cell was tested for whether bonds still join the silica to the hafnia.", "check_against_measurements": "At this dose the method failed its check. With La, Al and Y, mean shifts from the blank were 0.37 V off, where predicting no shift gives 0.29, though the three came out in the measured order. From the stack with no layer, which wasn't the check's zero, they were 0.20 V off. The measured values were interpolated or scaled from other doses, and the other elements and quantities are unchecked at this one. Measured with Sc alone, in other stacks: −0.05 V for a whole film of its oxide, with fixed charge taken out (Adachi et al., ECS Transactions 11(4), 157, 2007).", "limits": "There is no silicon channel, gate metal or fixed charge, and the layer was put at the interface by hand. The potentials have no explicit long-range electrostatics. PET-MAD's energies favour large dipoles more than r²SCAN's do, so it probably exaggerates differences between layers. The slab's free faces can set its gap. The melt's height is fixed by an assumed volume for each oxide, which the added thickness mostly repeats.", "note": "This is one small glass. Its step scatters from glass to glass by 0.6 to 1.2 V, depending on the layer, so only the mean of many is a prediction. A state's shares are as the DFT code divides it among the atoms, and another division would give other shares.", "zero_of_the_shifts": "The blank only adds HfO₂ to HfO₂, which should shift nothing, yet its vacuum step lies 0.41 ± 0.05 V from that of the stack with no layer, for an unknown cause. So the zero of these shifts is unsure by about that much, and those from the blank were mostly more negative than the measured ones. This layer's mean shift is negative from the blank and positive from the stack with no layer, so the calculation doesn't show which way it moves a threshold.", "threshold_shift_of_all_cells_V": {"mean": -0.152, "standard_error": 0.078, "cells": 127, "mean_from_the_stack_with_no_layer": 0.263}, "r2SCAN": {"vacuum_step_hafnia_less_silica_eV": -1.631, "slab_gap_eV": 4.348, "highest_filled_state_shares": {"O": 0.95, "Si": 0.0, "Hf": 0.04, "Sc": 0.0}, "lowest_empty_state_shares": {"O": 0.34, "Si": 0.01, "Hf": 0.13, "Sc": 0.52}, "threshold_shift_V": -0.208, "largest_force_left_eV_per_angstrom": 0.046, "dopants": {"Sc": {"effective_coordination_number": 4.69, "oxygen_bond_angstrom": 2.067, "share_of_its_oxygens_on_Si": 0.44, "share_of_its_oxygens_on_Hf": 0.51}}, "Si_O_Si_bridges": 40, "oxygens_on_one_Si": 16, "O_O_bonds": 0}, "structure_from_the_learned_potentials": {"cell_angstrom": [10.5, 10.5, 30.0], "elements": "O O O O O Si Si O O O O O O O Si O O Si O O O Si Si Si Si O O Si O O O Si O Si O O O O O O O Si O O O Si O Si O O Si Si O O Si O Si O O Si Si O O O Si O Si O O Si O Si O O O O Hf Hf O Hf Hf O O O O O O O O Hf O O Hf Hf O Hf O Hf Hf O O O Hf O Hf Hf O Hf O Hf O O O O Hf O Hf Hf O Hf O Hf O Hf O O O O O O O O O O O O O O O Hf Hf Hf O O Sc O O O Sc O O O O Sc Sc O O Sc Sc Sc Sc Sc O O O Sc Sc O O O O O O Sc", "tags": "000100001100000111100001011101001111100100100110101111101101001110011110211212212211111222212122211111211222112122121222111211122212112221212112111111111111111111111111111111", "positions_angstrom": [[8.595, 2.858, 5.326], [7.49, 2.323, 7.636], [4.572, 2.184, 7.92], [5.098, 6.403, 11.683], [8.938, 7.068, 8.577], [7.246, 3.088, 6.227], [4.482, 1.883, 6.331], [7.182, 4.684, 6.51], [7.906, 3.301, 12.301], [5.276, 0.244, 9.333], [0.291, 10.341, 7.99], [3.583, 8.041, 5.874], [9.866, 8.601, 6.284], [5.073, 6.066, 6.438], [10.054, 2.414, 5.928], [10.214, 5.76, 12.348], [2.18, 5.604, 12.317], [5.286, 1.89, 9.369], [4.155, 2.193, 10.452], [5.875, 2.416, 5.647], [7.478, 7.368, 6.476], [3.532, 6.531, 6.478], [8.811, 2.454, 8.558], [5.555, 7.838, 11.115], [6.568, 6.095, 7.013], [8.899, 3.606, 9.66], [2.82, 0.012, 10.401], [2.34, 0.899, 11.701], [2.935, 6.519, 7.999], [3.321, 4.603, 10.006], [10.207, 0.818, 5.59], [3.209, 9.513, 6.462], [0.931, 0.189, 12.058], [0.774, 6.856, 15.842], [4.973, 7.087, 14.442], [4.104, 3.755, 12.493], [8.952, 1.12, 9.45], [2.65, 5.409, 5.664], [6.499, 6.269, 8.634], [6.5, 2.836, 9.995], [4.184, 0.282, 6.086], [2.167, 3.931, 6.205], [1.143, 5.907, 9.893], [8.343, 9.506, 8.103], [10.048, 2.59, 7.538], [7.696, 6.638, 9.644], [4.278, 4.337, 15.175], [9.527, 10.202, 9.0], [7.705, 5.411, 10.729], [0.786, 3.398, 5.502], [3.348, 3.402, 11.086], [5.979, 8.232, 13.874], [9.902, 9.382, 10.322], [4.457, 8.401, 10.083], [0.983, 6.363, 11.474], [2.064, 4.099, 7.84], [3.918, 9.787, 9.452], [5.579, 8.811, 12.427], [1.741, 9.798, 5.866], [7.696, 3.745, 10.771], [8.673, 8.107, 7.308], [3.147, 9.31, 8.064], [9.617, 9.138, 12.996], [2.095, 3.221, 14.717], [0.13, 9.305, 11.776], [3.262, 2.797, 5.801], [2.335, 5.307, 8.91], [7.085, 7.866, 10.516], [1.084, 7.967, 11.647], [5.377, 10.487, 15.932], [8.919, 9.487, 16.4], [0.245, 10.005, 6.4], [3.92, 2.785, 24.607], [4.979, 2.838, 21.031], [7.432, 8.184, 18.954], [1.478, 2.784, 24.668], [8.856, 1.099, 20.519], [2.628, 4.534, 24.242], [9.128, 8.033, 22.654], [0.991, 9.819, 19.348], [0.039, 6.283, 23.143], [9.169, 9.789, 24.604], [5.022, 6.349, 20.919], [2.498, 6.292, 20.673], [1.59, 5.75, 14.905], [2.458, 9.762, 20.763], [2.494, 2.816, 20.66], [9.168, 2.788, 24.606], [6.727, 2.786, 24.661], [2.627, 1.033, 24.241], [6.408, 1.036, 22.843], [7.737, 6.336, 20.692], [7.874, 4.535, 24.235], [3.672, 4.54, 20.481], [1.478, 9.782, 24.666], [0.041, 2.785, 23.138], [9.13, 1.042, 22.65], [1.065, 2.75, 19.171], [3.591, 1.064, 20.542], [7.717, 9.862, 20.74], [3.764, 6.156, 16.865], [10.097, 0.912, 18.824], [2.627, 8.032, 24.244], [4.958, 1.1, 19.116], [1.0, 6.226, 19.306], [5.289, 6.286, 23.133], [6.404, 4.536, 22.844], [7.874, 8.035, 24.236], [10.147, 4.513, 18.978], [2.545, 4.554, 16.386], [3.88, 1.036, 22.656], [4.083, 9.655, 16.345], [6.728, 6.286, 24.659], [3.921, 9.788, 24.613], [8.796, 8.08, 20.555], [3.879, 8.04, 22.657], [3.644, 8.048, 20.528], [7.877, 1.036, 24.233], [1.156, 1.035, 22.852], [0.043, 9.783, 23.137], [10.274, 6.296, 20.952], [8.817, 4.512, 20.543], [8.386, 2.907, 16.637], [5.29, 2.785, 23.135], [2.289, 4.524, 18.836], [5.006, 4.553, 18.982], [0.995, 3.174, 17.111], [1.154, 4.536, 22.856], [1.48, 6.283, 24.674], [3.923, 6.286, 24.61], [10.271, 9.754, 20.944], [6.728, 9.786, 24.662], [4.825, 8.172, 18.866], [2.124, 0.969, 18.969], [9.125, 4.541, 22.651], [3.876, 4.54, 22.654], [9.169, 6.285, 24.615], [7.467, 4.513, 19.029], [1.156, 8.03, 22.855], [6.207, 9.942, 19.258], [5.289, 9.786, 23.138], [6.308, 6.209, 19.182], [10.3, 2.731, 20.881], [6.405, 8.037, 22.845], [8.548, 7.806, 17.267], [8.243, 1.069, 14.833], [3.341, 0.948, 12.943], [5.126, 1.477, 15.395], [0.95, 4.271, 13.509], [2.115, 8.082, 18.878], [5.0, 9.753, 20.972], [7.509, 7.679, 13.953], [7.513, 1.161, 18.951], [4.041, 5.672, 13.095], [3.869, 2.406, 14.156], [1.945, 2.581, 11.469], [6.907, 6.48, 17.172], [6.264, 2.836, 19.452], [3.318, 8.082, 17.135], [8.447, 9.66, 14.441], [5.652, 5.682, 15.813], [8.663, 5.989, 13.82], [6.47, 10.397, 17.149], [7.142, 4.914, 14.599], [6.184, 9.59, 14.758], [8.338, 0.928, 17.005], [8.026, 3.021, 14.377], [0.873, 5.91, 17.199], [9.731, 4.174, 14.581], [9.651, 6.815, 15.573], [7.749, 2.788, 20.882], [10.033, 7.94, 18.858], [1.547, 8.209, 16.068], [9.813, 4.167, 16.811]]}, "structure_after_r2SCAN": {"cell_angstrom": [10.5, 10.5, 30.0], "elements": "O O O O O Si Si O O O O O O O Si O O Si O O O Si Si Si Si O O Si O O O Si O Si O O O O O O O Si O O O Si O Si O O Si Si O O Si O Si O O Si Si O O O Si O Si O O Si O Si O O O O Hf Hf O Hf Hf O O O O O O O O Hf O O Hf Hf O Hf O Hf Hf O O O Hf O Hf Hf O Hf O Hf O O O O Hf O Hf Hf O Hf O Hf O Hf O O O O O O O O O O O O O O O Hf Hf Hf O O Sc O O O Sc O O O O Sc Sc O O Sc Sc Sc Sc Sc O O O Sc Sc O O O O O O Sc", "tags": "000100001100000111100001011101001111100100100110101111101101001110011110211212212211111222212122211111211222112122121222111211122212112221212112111111111111111111111111111111", "positions_angstrom": [[8.595, 2.858, 5.326], [7.49, 2.323, 7.636], [4.572, 2.184, 7.92], [5.118, 6.464, 11.656], [8.938, 7.068, 8.577], [7.246, 3.088, 6.227], [4.482, 1.883, 6.331], [7.182, 4.684, 6.51], [7.876, 3.328, 12.232], [5.29, 0.254, 9.338], [0.291, 10.341, 7.99], [3.583, 8.041, 5.874], [9.866, 8.601, 6.284], [5.073, 6.066, 6.438], [10.054, 2.414, 5.928], [10.206, 5.858, 12.2], [2.18, 5.572, 12.161], [5.277, 1.899, 9.361], [4.141, 2.206, 10.44], [5.875, 2.416, 5.647], [7.478, 7.368, 6.476], [3.532, 6.531, 6.478], [8.811, 2.454, 8.558], [5.562, 7.878, 11.035], [6.568, 6.095, 7.013], [8.878, 3.634, 9.63], [2.854, 0.012, 10.395], [2.368, 0.94, 11.664], [2.935, 6.519, 7.999], [3.358, 4.633, 9.968], [10.207, 0.818, 5.59], [3.209, 9.513, 6.462], [0.956, 0.218, 11.998], [0.779, 7.058, 15.505], [4.941, 7.298, 14.332], [4.152, 3.832, 12.416], [8.958, 1.124, 9.458], [2.65, 5.409, 5.664], [6.499, 6.269, 8.634], [6.467, 2.882, 9.958], [4.184, 0.282, 6.086], [2.167, 3.931, 6.205], [1.107, 5.905, 9.807], [8.343, 9.506, 8.103], [10.048, 2.59, 7.538], [7.7, 6.659, 9.628], [4.254, 4.522, 15.004], [9.527, 10.202, 9.0], [7.706, 5.45, 10.731], [0.786, 3.398, 5.502], [3.355, 3.442, 11.05], [5.975, 8.392, 13.715], [9.913, 9.366, 10.305], [4.48, 8.376, 9.966], [1.005, 6.402, 11.367], [2.064, 4.099, 7.84], [3.936, 9.793, 9.427], [5.538, 8.938, 12.269], [1.741, 9.798, 5.866], [7.664, 3.786, 10.718], [8.673, 8.107, 7.308], [3.147, 9.31, 8.064], [9.758, 9.046, 12.949], [2.094, 3.367, 14.551], [0.224, 9.298, 11.711], [3.262, 2.797, 5.801], [2.335, 5.307, 8.91], [7.106, 7.905, 10.478], [1.219, 7.999, 11.529], [5.484, 10.74, 15.662], [9.005, 9.674, 16.155], [0.245, 10.005, 6.4], [3.962, 3.088, 24.252], [5.028, 3.142, 20.664], [7.49, 8.453, 18.655], [1.52, 3.087, 24.313], [8.891, 1.378, 20.183], [2.67, 4.836, 23.887], [9.17, 8.336, 22.298], [1.046, 10.103, 18.996], [0.081, 6.586, 22.788], [9.211, 10.091, 24.248], [5.062, 6.643, 20.578], [2.551, 6.574, 20.294], [1.579, 5.9, 14.632], [2.498, 10.051, 20.406], [2.538, 3.117, 20.322], [9.21, 3.09, 24.251], [6.769, 3.088, 24.306], [2.669, 1.336, 23.886], [6.45, 1.339, 22.487], [7.779, 6.623, 20.389], [7.916, 4.838, 23.88], [3.727, 4.821, 20.114], [1.52, 10.084, 24.311], [0.083, 3.088, 22.782], [9.172, 1.344, 22.295], [1.086, 3.037, 18.854], [3.635, 1.361, 20.182], [7.76, 10.145, 20.426], [3.728, 6.411, 16.617], [10.115, 1.17, 18.46], [2.669, 8.335, 23.888], [4.999, 1.384, 18.762], [1.034, 6.527, 18.965], [5.331, 6.588, 22.778], [6.446, 4.839, 22.489], [7.916, 8.337, 23.88], [10.192, 4.823, 18.687], [2.512, 4.788, 16.174], [3.922, 1.339, 22.301], [4.112, 10.027, 16.052], [6.77, 6.589, 24.304], [3.963, 10.091, 24.258], [8.853, 8.366, 20.226], [3.921, 8.342, 22.301], [3.685, 8.339, 20.16], [7.919, 1.339, 23.878], [1.198, 1.337, 22.497], [0.085, 10.086, 22.782], [10.324, 6.61, 20.622], [8.848, 4.808, 20.215], [8.33, 3.113, 16.423], [5.332, 3.088, 22.779], [2.334, 4.767, 18.467], [5.063, 4.853, 18.609], [0.906, 3.436, 16.83], [1.196, 4.839, 22.501], [1.522, 6.586, 24.319], [3.965, 6.588, 24.255], [10.321, 10.047, 20.59], [6.77, 10.089, 24.306], [4.885, 8.442, 18.521], [2.156, 1.269, 18.636], [9.167, 4.844, 22.296], [3.918, 4.842, 22.298], [9.211, 6.587, 24.26], [7.529, 4.82, 18.683], [1.198, 8.332, 22.499], [6.257, 10.207, 18.939], [5.331, 10.089, 22.783], [6.358, 6.519, 18.887], [10.334, 3.005, 20.541], [6.447, 8.339, 22.489], [8.608, 8.001, 16.978], [8.37, 1.21, 14.627], [3.349, 1.026, 12.92], [5.396, 1.754, 15.113], [0.89, 4.307, 13.34], [2.169, 8.384, 18.504], [5.03, 10.047, 20.624], [7.491, 7.82, 13.754], [7.547, 1.428, 18.645], [4.004, 5.756, 13.043], [3.882, 2.552, 14.046], [1.95, 2.624, 11.429], [6.936, 6.756, 16.886], [6.331, 3.121, 19.083], [3.347, 8.356, 16.73], [8.497, 9.793, 14.218], [5.644, 5.853, 15.658], [8.611, 6.105, 13.592], [6.559, 10.586, 16.878], [7.086, 5.079, 14.427], [6.246, 9.782, 14.527], [8.466, 1.123, 16.759], [7.922, 3.135, 14.269], [0.87, 6.175, 16.902], [9.664, 4.326, 14.401], [9.647, 6.984, 15.298], [7.787, 3.08, 20.534], [10.09, 8.195, 18.534], [1.587, 8.401, 15.665], [9.727, 4.433, 16.548]]}, "run_times": ["melt and quench of 2 cells with the learned potential PET-MAD, 64 runs (174 atoms): 2,165 to 7,647 s each on 4 vCPUs (AMD EPYC, Intel Xeon).", "r²SCAN relaxation, 128 runs (174 atoms): 92 to 1,336 s each on 16 vCPUs (AMD EPYC, Intel Xeon).", "HSE06 single point, 4 runs (174 atoms): 486 to 856 s each on 16 vCPUs (AMD EPYC, Intel Xeon)."]}